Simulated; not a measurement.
{"formula": "Ba3PtSe2", "space_group": "Immm", "property": "phonon spectrum", "method": {"name": "harmonic phonons by finite displacements in r²SCAN+rVV10", "program": "The DFT code for the forces and phonopy 4.13 for the interpolation, with our own scripts for the force constants and sums", "known_error": "In our tests of r²SCAN on insulators without moments, the highest optical frequency at Γ, without any longitudinal shift, was typically 1.3% from the measured one (91 crystals) and the entropy at 298 K 1.2% (62), with nine in ten within about 6 and 4%, but one soft polar mode was 30% too low."}, "notes": ["The force constants are from frozen waves at 5 distinct wavevectors, on a superlattice that is at least 9 Å across.", "The LO–TO splitting is from Born charges and ε∞ found by perturbation theory with r²SCAN.", "The optical frequencies at Γ are without the shift of the longitudinal modes.", "On a superlattice under 10 Å across the displacements may be off by 5% or more, since it has few of the long waves on which they rest.", "The sums over the modes are given whether or not the crystal survives to each temperature, and leave out anharmonicity and thermal expansion.", "An instability between the calculated wavevectors could be missed, as could a weak one to a uniform strain.", "The Debye temperature is that of a Debye spectrum with the same mean frequency, and can lie far from the usual one, which rests on the sound waves.", "The dispersion's lines are in the reciprocal axes of the conventional cell, and run from Γ up to the wave that doubles the primitive cell. A point with * is interpolated, which is least sure for the lowest branches, and can make a real mode imaginary. At ζ = 0 the longitudinal modes have their shift for that direction. On a superlattice under 10 Å across, a low mode with * can be off by half or more, as one was in our test of HfVGe.", "Wavevectors q are in the reciprocal axes of the conventional cell.", "The values leave out spin–orbit coupling.", "The remaining notes are on the crystal's structure and ground state.", "The gap in r²SCAN+rVV10 is typically 20 to 30% too narrow, by our tests.", "With spin–orbit coupling a gap in r²SCAN+rVV10 is usually too narrow, so it needn't be nearer the real one than the gap without."], "values": {"has_imaginary_modes": false, "highest_frequency_cm-1": 166, "optical_frequencies_at_gamma_cm-1": [58, 60, 63, 68, 72, 74, 75, 97, 101, 112, 116, 120, 127, 129, 132], "highest_longitudinal_frequency_at_gamma_cm-1": 166, "frequencies_at_zone_boundary_cm-1": {"q = (0, 0, 1)": [33, 41, 42, 44, 53, 57, 62, 63, 77, 79, 80, 102, 110, 118, 127, 132, 138, 159], "q = (1/2, 0, 1/2)": [39, 43, 52, 55, 58, 62, 69, 70, 78, 84, 95, 102, 117, 121, 128, 129, 129, 133], "q = (0, 1/2, 1/2)": [40, 45, 47, 53, 54, 69, 73, 75, 77, 90, 102, 111, 118, 118, 127, 131, 132, 152], "q = (1/2, 1/2, 0)": [52, 56, 57, 63, 71, 72, 77, 80, 81, 94, 102, 114, 118, 119, 123, 129, 131, 132]}, "dispersion_cm-1": {"(ζ, 0, 0)": {"ζ = 0": [0, 0, 0, 58, 61, 63, 68, 72, 75, 80, 97, 101, 112, 120, 127, 129, 132, 161], "ζ = 1/4*": [29, 40, 51, 54, 62, 65, 67, 71, 77, 80, 85, 95, 110, 124, 126, 128, 131, 155], "ζ = 1/2*": [39, 49, 50, 53, 58, 62, 67, 75, 77, 86, 87, 108, 111, 125, 126, 129, 129, 134], "ζ = 3/4*": [35, 42, 43, 44, 56, 62, 72, 72, 74, 87, 98, 100, 121, 123, 123, 128, 131, 134], "ζ = 1": [33, 41, 42, 44, 53, 57, 62, 63, 77, 79, 80, 102, 110, 118, 127, 132, 138, 159]}, "(0, ζ, 0)": {"ζ = 0": [0, 0, 0, 58, 60, 68, 72, 74, 75, 78, 97, 101, 112, 116, 120, 129, 132, 165], "ζ = 1/4*": [19, 19, 42, 59, 67, 69, 70, 74, 74, 80, 104, 105, 113, 116, 126, 130, 131, 159], "ζ = 1/2*": [33, 34, 52, 57, 63, 66, 67, 75, 80, 95, 105, 111, 113, 117, 119, 133, 143, 148], "ζ = 3/4*": [41, 42, 43, 54, 58, 59, 62, 72, 77, 88, 97, 100, 111, 118, 118, 125, 148, 156], "ζ = 1": [33, 41, 42, 44, 53, 57, 62, 63, 77, 79, 80, 102, 110, 118, 127, 132, 138, 159]}, "(0, 0, ζ)": {"ζ = 0": [0, 0, 0, 58, 60, 63, 68, 74, 75, 75, 101, 102, 112, 116, 127, 129, 132, 166], "ζ = 1/4*": [9, 15, 20, 56, 57, 63, 69, 72, 75, 76, 92, 110, 111, 117, 127, 128, 132, 166], "ζ = 1/2*": [19, 29, 38, 51, 52, 62, 63, 68, 76, 77, 87, 110, 111, 118, 127, 130, 132, 164], "ζ = 3/4*": [28, 40, 46, 48, 48, 57, 62, 63, 77, 78, 83, 105, 110, 118, 127, 132, 135, 161], "ζ = 1": [33, 41, 42, 44, 53, 57, 62, 63, 77, 79, 80, 102, 110, 118, 127, 132, 138, 159]}}, "density_of_states": {"bin_width_cm-1": 10, "percent_of_modes": [0, 0, 1, 3, 8, 10, 12, 15, 5, 5, 6, 9, 15, 7, 2, 2, 0]}, "mean_frequency_cm-1": 89, "mean_frequency_by_element_cm-1": {"Ba": 84, "Pt": 56, "Se": 112}, "debye_temperature_of_the_mean_frequency_K": 170, "widest_gap_cm-1": 0, "zero_point_energy_meV_per_atom": 16.5, "vibrational_free_energy_meV_per_atom": {"50 K": 15, "100 K": 6, "200 K": -26, "298 K": -71, "600 K": -252, "1000 K": -552}, "vibrational_entropy_J_per_K_mol_atoms": {"50 K": 9.6, "100 K": 22.6, "200 K": 38.5, "298 K": 48.2, "600 K": 65.5, "1000 K": 78.2}, "isochoric_heat_capacity_J_per_K_mol_atoms": {"50 K": 15.0, "100 K": 21.6, "200 K": 24.0, "298 K": 24.5, "600 K": 24.8, "1000 K": 24.9}, "isochoric_specific_heat_at_298_K_J_per_g_K": 0.192, "mean_on_site_force_constant_N_per_m": {"Ba": 64, "Pt": 39, "Se": 62}, "rms_displacement_along_one_axis_at_298_K_Å": {"Ba": 0.108, "Pt": 0.123, "Se": 0.107}, "rms_displacement_along_one_axis_at_0_K_Å": {"Ba": 0.041, "Pt": 0.041, "Se": 0.046}, "rms_displacement_by_axis_at_298_K_Å": {"Ba": {"a": 0.107, "b": 0.111, "c": 0.107}, "Pt": {"a": 0.12, "b": 0.13, "c": 0.117}, "Se": {"a": 0.107, "b": 0.105, "c": 0.109}}}, "structure": {"cell": {"a": 4.607, "b": 6.529, "c": 13.842}, "sites": [["Ba", "2a", 0, 0, 0], ["Ba", "4i", 0, 0, 0.3384], ["Pt", "2d", 0.5, 0, 0.5], ["Se", "4j", 0.5, 0, 0.1685]], "relaxed_in": "r²SCAN+rVV10", "starting_structure": "a calculated one from the Alexandria database"}, "ground_state": {"method": "r²SCAN+rVV10", "program": "dft", "energy_above_hull_meV_per_atom": 68, "magnetic_order": "none"}, "notes_on_the_results": {"notes": ["The zone's boundary is listed only where a wave doubles the cell. The softest mode there has 52% of its kinetic energy on Pt and 42% on Ba, and moves the atoms mostly along b.", "The spectrum has no gap wider than 6 cm⁻¹."]}, "run_times": {"this_property": ["r²SCAN+rVV10 single point, 9 runs (6 atoms, 128 k-points): 23 to 63 s each on 4 vCPUs (Intel Xeon), summing to 8.2 min.", "r²SCAN+rVV10 single point, 23 runs (12 atoms, 64 k-points): 7 to 31 s each on 16 vCPUs, summing to 6.7 min.", "r²SCAN DFPT permittivity and Born charges with their ground state (6 atoms, 64 k-points, 432-point k-mesh for the density and further k-points of its own for the field's response): 2.2 min on 4 vCPUs (AMD EPYC).", "phonopy, phonon spectrum and thermal properties from given force constants (6 atoms): 3 s on 4 vCPUs (Intel Xeon).", "phonopy, phonon density of states from given force constants (6 atoms): 1 s on 4 vCPUs (AMD EPYC).", "phonopy, phonon dispersion from given force constants (6 atoms): 2 s on 4 vCPUs (Intel Xeon).", "Together these used 2.5 vCPU-hours."]}}